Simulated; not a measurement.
{"formula": "BaHgSnS4", "space_group": "Pnn2", "property": "effective masses", "method": {"name": "r²SCAN+rVV10 without spin–orbit coupling or phonons, as the bare bands' conductivity masses, averaged over each edge's carriers at 300 K", "program": "The DFT code and BoltzTraP2 26.3.1", "known_error": "In our tests against HSE06 with spin–orbit coupling, r²SCAN's mean masses were 8% off for the electrons of 12 semiconductors and 13% off for the holes of nine, which were mostly too light."}, "notes": ["A carrier's mass is the harmonic mean over directions.", "The distance to the next band is the least at one k-point, among the states within 0.1 eV of the edge.", "Spin–orbit coupling on its heavy atoms can change the masses markedly.", "The remaining notes are on the crystal's structure and ground state.", "The gap in r²SCAN+rVV10 is typically 20 to 30% too narrow, by our tests."], "caution": "The crystal's structure or ground state is in some doubt; see the notes after the results.", "values": {"electron_mass_mₑ": 0.4, "electron_masses_by_direction_mₑ": {"along c": 0.26, "along b": 0.53, "along a": 0.6}, "electron_density_of_states_mass_mₑ": 0.41, "effective_density_of_conduction_states_at_300_K_per_cm3": 6.6e+18, "conduction_bottom_at": "Γ", "distance_to_the_next_conduction_band_eV": 0.17, "hole_mass_mₑ": 1.9, "hole_masses_by_direction_mₑ": {"along a": 1.2, "along c": 2.0, "along b": 3.8}, "hole_density_of_states_mass_mₑ": 2.2, "effective_density_of_valence_states_at_300_K_per_cm3": 8.4e+19, "valence_top_at": "Γ", "distance_to_the_next_valence_band_eV": 0.0}, "structure": {"cell": {"a": 10.795, "b": 10.88, "c": 6.637}, "sites": [["Ba", "2a", 0, 0, 0.0314], ["Ba", "2b", 0, 0.5, 0], ["Hg", "4c", 0.1754, 0.1971, 0.5523], ["Sn", "4c", 0.2114, 0.7622, 0.5316], ["S", "4c", 0.0495, 0.756, 0.769], ["S", "4c", 0.0964, 0.2567, 0.2299], ["S", "4c", 0.2267, 0.5798, 0.3182], ["S", "4c", 0.2346, 0.9279, 0.3041]], "relaxed_in": "r²SCAN+rVV10", "starting_structure": "a measured one from the Crystallography Open Database"}, "ground_state": {"method": "r²SCAN+rVV10", "program": "dft", "energy_above_hull_meV_per_atom": 3, "magnetic_order": "none"}, "notes_on_the_results": {"notes": ["The remaining notes are on the crystal's structure and ground state.", "The crystal's relaxation moved far from the starting structure."]}, "run_times": {"this_property": ["r²SCAN+rVV10 single point with band energies, 6 runs (28 atoms, 16 k-points): from 20 s (bands at 20 k-points) to 2.3 min (bands at 320 k-points) on 16 vCPUs, summing to 8.5 min.", "BoltzTraP2, band interpolation and Boltzmann transport (28 atoms, 11 bands, 465 irreducible k-points): 11 s on 4 vCPUs (AMD EPYC).", "Together these used 2.3 vCPU-hours."]}}